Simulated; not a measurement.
{"formula": "LuGaF6", "space_group": "Fm-3m", "property": "band gap", "method": {"name": "HSE06, without phonons or spin–orbit coupling, but for the values that name the coupling", "program": "dft"}, "notes": ["The change that spin–orbit coupling makes to the gap is from HSE06 made self-consistent with it."], "structure": {"cell": {"a": 8.024}, "sites": [["Lu", "4a", 0, 0, 0], ["Ga", "4b", 0.5, 0.5, 0.5], ["F", "24e", 0.2651, 0, 0]], "relaxed_in": "r²SCAN", "starting_structure": "a calculated one from the Alexandria database"}, "values": {"band_gap_eV": 8.88, "gap_type": "direct", "valence_top_at": "Γ", "conduction_bottom_at": "Γ", "least_direct_gap_eV": 8.88, "band_gap_with_spin_orbit_eV": 8.79, "gap_type_with_spin_orbit": "indirect", "valence_top_with_spin_orbit_at": "L", "least_direct_gap_with_spin_orbit_eV": 8.87}, "ground_state": {"method": "r²SCAN", "program": "dft", "energy_above_hull_meV_per_atom": 32, "band_gap_eV": 6.71, "magnetic_order": "none"}, "notes_on_the_results": {"on_the_method": {"known_error": "In our tests on 19 halides to which it gave over 6 eV, HSE06 was 2 eV narrower than the measured gap on average."}}, "run_times": {"this_property": ["HSE06 single point (8 atoms, 4×4×4 k-mesh): 9 s on 16 vCPUs (Intel Xeon).", "r²SCAN+SOC single point with band energies (8 atoms, 4×4×4 k-mesh, with a search for the band edges over many further k-points): 4 s on 16 vCPUs (AMD EPYC).", "HSE06+SOC single point (8 atoms, 4×4×4 k-mesh): 31 s on 16 vCPUs (Intel Xeon).", "Together these used 12 vCPU-minutes."]}}